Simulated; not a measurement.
{"property": "capture of carriers at a defect's level", "host": "4H-SiC", "formula": "SiC", "space_group": "P6_3mc", "defect": "Sc on a site of Si next to an interstitial F", "symbol": "Sc_Si–F_i", "level": "(-1/-2)", "lies_on": "the quasi-cubic site of Si", "series": ["Capture at the levels of Sc_Si–F_i in 4H-SiC", "Capture at the (-1/-2) level of Sc_Si in 4H-SiC, alone and with a neighbouring defect", "Capture at the (-1/-2) level of F_i in 4H-SiC, alone and with a neighbouring defect"], "method": "Every value is calculated by DFT, and not measured, in our plane-wave PAW DFT code. Each is under its method's name: the screened hybrid HSE06; DD-r²SCAN, which is r²SCAN with a share of 1/ε∞ = 0.151 of unscreened exact exchange; the middle-range hybrid HISS; or plain r²SCAN, whose gap is too narrow. The cell has 160 sites, on r²SCAN's lattice, with a shifted 2×2×2 k-mesh and smooth cutoffs centred on 510 eV (HSE06 and HISS) and 570 eV (DD-r²SCAN and r²SCAN). Each charge's start came from a search of many sites, shapes and spins in r²SCAN and HSE06, on an earlier build. HSE06 relaxed those starts. To find two states that a downhill path joins, one charge's structure is then given the other charge and relaxed. Each method relaxed both states at those spins, and followed each along the line through the minima, with closed shells kept unpolarised. Lower electronic states were searched for at both minima's structures, and not at the other points. The points take a looser SCF tolerance than the default, which moved a test's energy by under 0.2 meV. Where the carrier leaves its orbital on the defect, the difference of the two curves is extended as a straight line. Levels have Kumagai and Oba's correction (Phys. Rev. B 89, 195205), and count from that method's own band edges. The ions beyond the cell are added, as a second vibration that a point charge displaces, to the relaxation energies, Huang–Rhys factors, light, barriers and cross-sections. Cross-sections follow Alkauskas, Yan and Van de Walle (Phys. Rev. B 90, 075202), on each method's anharmonic curves. All take HSE06's electron–phonon coupling with the bands within 26 meV of the edge, uncorrected for the cell's charge, and a point charge's Sommerfeld factor at HSE06's harmonic mean mass. That analysis is by our own code. There is no spin–orbit coupling, dispersion term, vibrational entropy or narrowing of the gap by vibrations.", "lab_check": {"result": "This kind missed most of the marks that were set before it was compared with measurements. Only its levels passed. The figures are HSE06's, mostly for Si, Ge and GaN, and no gate oxide or silicon nitride was checked.", "levels": "Passed in HSE06 and DD-r²SCAN, and missed in the other two. 55 of 57 were found, and missed by 0.13 eV on average (10% of the gap), and by up to 0.67. DD-r²SCAN's missed by 0.13, HISS's by 0.18 and r²SCAN's by 0.28. Differences within a host missed by 0.14 eV, which is 90% of their mean size, though those over 0.2 eV had the right sign in 93% of pairs. The only three in oxides (Ga₂O₃ and ZnO) were all about 0.4 eV too shallow (34 to 71% of their depth). HSE06's gaps of GaN and AlN are 8% too narrow, and the other hybrids' 5 to 16% too wide. Oxides' gaps may be further off.", "relaxation_energies": "Missed. 20 were too large by 0.17 eV on average (53% of the measured mean), as an offset and not a factor, and the other hybrids' were larger still. In GaN about 0.07 eV of that comes from how the measured ones are defined. Changes within a host were good to 28%, and those over 0.1 eV had the right sign in 96% of pairs. Ten phonon energies were 37% too low, largely as they leave out the ions beyond the cell.", "light": "Missed. All 16 energies were too low, by 0.45 eV on average (17%; DD-r²SCAN's missed by 12% and HISS's by 11%) and by up to 1.3 in ZnO, though changes over 0.2 eV within a host all had the right sign. Ten widths in GaN were within 11% on average, but their order was unreliable.", "cross_sections": "Missed badly. 30 of 44 got a value. The 16 that release under three times their relaxation energy were off by a median factor of 10, and by up to 10⁵. The other 14 were off by a median factor of about 6,000, and by up to 10¹⁰ or more, nearly all too low, as were all 7 at attractive centres.", "barriers": "Missed. The cross-sections' own had a value for only 11, which missed by 0.02 eV on average, or as much as their size. Of the 16 classical barriers on the curves, 8 were under 0.1 eV, and the rest were 0.12 to 2.3 eV. So a high barrier or a small cross-section here doesn't show that the real capture is slow."}, "known_error": "A random sample, of 69 levels of 25 defects, was repeated in HSE06 in a cell about twice as large, at one k-point. In gaps over 2 eV the levels moved by 0.3% of the gap on average, the relaxation energies by 1.5% of their mean and the barriers by 5% of theirs. In narrower gaps those were 1.3%, 7% and 27%, the last mostly in a few cases. Cross-sections typically moved under twofold, but at worst by over 10⁵ (in Ge). By the later, fuller set of those repeats, about one in nine distances between the minima, and one in seven Huang–Rhys factors, moved by 10% or more. Searching 26 crossings in all coordinates changed their barriers by about 20% of their mean, and lowered 5 by over 0.1 eV. In a small cell, VASP's HSE06 repeated 172 sums of the two relaxation energies to 0.3% of their mean in the wider gaps, and to 0.5% in the narrower. In one more it ended in another electronic state, and was 55% higher. A barrier that rests on an extended curve is rough. Searching 61 defects again, with three times the random moves, found a lower state at 7 of their 183 stable charges (4%).", "definitions": "Q is the mass-weighted distance along the straight line from the higher charge's minimum (x = 0) to the lower's (x = 1). A charge's relaxation energy is its energy at the other's structure above its own minimum. Its phonon energy is from the cell's curvature along Q about that minimum, and its Huang–Rhys factor counts the phonons in its relaxation. A barrier on the curves is the least classical energy at which the two states meet, with the carrier at its band's edge. Tunnelling or a crossing off the line can make a real activation energy far lower, and a repulsive centre's field adds to it. Marcus's is (released − λ)²/4λ, for the mean relaxation energy λ, where the two are within twofold. A capture is inverted if it releases more than the final charge's relaxation energy. Light's energies are vertical ones, between the level and that band's edge. They're given where they lie in the gap and both charges keep the carrier on the defect, and don't show that it glows. A width is at half height, for a Gaussian. It takes one vibration along the line for all those in the cell, and so is narrower than they would give wherever soft and stiff ones both take part. A cross-section is for direct capture by many phonons alone, into one final structure, and is the coefficient over √(3kT/m), with the density-of-states mass. It leaves out capture through excited or hydrogen-like states, other vibrations, Auger capture and light, so a real one can be far larger. The carrier is taken to be in its band, though many oxides trap holes by themselves. A host's atom between the sites, with an empty site beside it, has sometimes just swung aside by about 1 Å, with its bonds whole. A small v is a vacancy.", "notes_with_values_in_HSE06_unless_they_name_another_method": ["Some of these results are doubtful; see the notes after them."], "band_gap_eV": {"HSE06": 3.14, "DD-r²SCAN": 3.5, "HISS": 3.68, "r²SCAN": 2.61}, "level_above_valence_band_eV": {"HSE06": 1.24, "DD-r²SCAN": 1.42, "HISS": 1.52, "r²SCAN": 0.96}, "distance_between_the_minima_u½Å": {"HSE06": 1.09, "DD-r²SCAN": 1.11, "HISS": 1.14, "r²SCAN": 0.96}, "longest_move_of_an_atom_Å": {"HSE06": 0.14, "DD-r²SCAN": 0.14, "HISS": 0.15, "r²SCAN": 0.12}, "part_of_each_relaxation_energy_from_ions_beyond_the_cell_eV": 0.09, "states": [{"charge": -1, "net_spin_μB": 1, "structure_in_HSE06": "One Sc lies on a 4-fold site of Si, with 1 F at 2.11 Å and 4 C at 2.12 to 2.24 Å. One F lies between the sites, with 3 Si at 1.88 to 2.15 Å, 1 Sc at 2.11 Å and 5 C at 2.21 to 2.44 Å. Those two atoms are 2.11 Å apart.", "relaxation_energy_eV": {"HSE06": 0.38, "DD-r²SCAN": 0.42, "HISS": 0.54, "r²SCAN": 0.28}, "phonon_energy_meV": {"HSE06": 51, "DD-r²SCAN": 53, "HISS": 56, "r²SCAN": 48}, "Huang_Rhys_factor": {"HSE06": 6.5, "DD-r²SCAN": 7.0, "HISS": 8.9, "r²SCAN": 4.7}}, {"charge": -2, "net_spin_μB": 0, "structure_in_HSE06": "One Sc lies on a 4-fold site of Si, with 4 C at 2.13 to 2.18 Å and 1 F at 2.20 Å. One F lies between the sites, with 3 Si at 1.90 to 2.06 Å, 1 Sc at 2.20 Å and 6 C at 2.24 to 2.42 Å. Those two atoms are 2.20 Å apart.", "relaxation_energy_eV": {"HSE06": 0.53, "DD-r²SCAN": 0.55, "HISS": 0.62, "r²SCAN": 0.42}, "phonon_energy_meV": {"HSE06": 56, "DD-r²SCAN": 57, "HISS": 59, "r²SCAN": 55}, "Huang_Rhys_factor": {"HSE06": 8.6, "DD-r²SCAN": 8.9, "HISS": 9.7, "r²SCAN": 6.7}}], "electron_capture": {"reaction": "Sc_Si–F_i(-1) + e⁻ → Sc_Si–F_i(-2)", "centre": "repulsive", "energy_released_eV": {"HSE06": 1.9, "DD-r²SCAN": 2.09, "HISS": 2.16, "r²SCAN": 1.65}, "Marcus's_barrier_eV": {"HSE06": 1.15, "DD-r²SCAN": 1.32, "HISS": 1.07, "r²SCAN": 1.21}, "emitted_light_eV": {"HSE06": 1.37, "DD-r²SCAN": 1.53, "HISS": 1.54, "r²SCAN": 1.23}, "its_width_at_0_K_eV": {"HSE06": 0.45, "DD-r²SCAN": 0.46, "HISS": 0.48, "r²SCAN": 0.42}, "absorbed_light_that_frees_the_carrier_eV": {"HSE06": 2.28, "DD-r²SCAN": 2.5, "HISS": 2.7, "r²SCAN": 1.93}, "doubts_on_the_cross_section": "In HSE06 the capture releases over three times its relaxation energy, where one vibration gives far too little, and other routes usually take over.", "direct_multiphonon_cross_section_at_300_K_cm²": {"HSE06": 6.7e-24, "DD-r²SCAN": "under 1e-24", "HISS": 1.5e-24, "r²SCAN": 2.5e-23}, "in_HSE06": {"coupling_eV_per_u½Å": 0.0096, "coupling_taken_at": "Sc_Si–F_i(-2)", "Sommerfeld_factor_at_300_K": 0.014, "coefficient_at_300_K_cm³_per_s": 1.3e-16, "cross_section_cm²": {"150 K": "under 1e-24", "450 K": 5.1e-23}, "its_activation_energy_near_300_K_eV": 0.11}}, "hole_capture": {"reaction": "Sc_Si–F_i(-2) + h⁺ → Sc_Si–F_i(-1)", "centre": "attractive", "energy_released_eV": {"HSE06": 1.24, "DD-r²SCAN": 1.42, "HISS": 1.52, "r²SCAN": 0.96}, "barrier_rests_on_an_extended_curve_in": "HISS", "barrier_on_the_curves_eV": {"HSE06": "not found, as the level stops moving", "DD-r²SCAN": "not found, as the level stops moving", "r²SCAN": "not found, as the level stops moving"}, "Marcus's_barrier_eV": {"HSE06": 0.34, "DD-r²SCAN": 0.45, "HISS": 0.38, "r²SCAN": 0.27}, "emitted_light_eV": {"HSE06": 0.86, "DD-r²SCAN": 1.0, "HISS": 0.98, "r²SCAN": 0.68}, "its_width_at_0_K_eV": {"HSE06": 0.29, "DD-r²SCAN": 0.29, "HISS": 0.41, "r²SCAN": 0.29}, "absorbed_light_that_frees_the_carrier_eV": {"HSE06": 1.77, "DD-r²SCAN": 1.97, "HISS": 2.14, "r²SCAN": 1.38}, "doubts_on_the_cross_section": "An attractive centre often captures much faster through its hydrogen-like states.", "direct_multiphonon_cross_section_at_300_K_cm²": {"HISS": 1.6e-16}, "in_HSE06": {"coupling_eV_per_u½Å": 0.069, "coupling_taken_at": "Sc_Si–F_i(-1)", "Sommerfeld_factor_at_300_K": 27.0}}, "agreement_between_methods": {"the_level_lies": {"in the gap's lower half": "HSE06, DD-r²SCAN, HISS and r²SCAN"}, "the_electron's_capture_is": {"inverted": "HSE06, DD-r²SCAN, HISS and r²SCAN"}, "the_hole's_capture_is": {"inverted": "HSE06, DD-r²SCAN, HISS and r²SCAN"}, "range_of_λ_among_the_hybrids_as_percent_of_its_mean": 25}, "atoms_in_HSE06": {"orbital_that_takes_the_carrier": "By Löwdin's projections at x = 0.5 and one k-point, which can make like atoms differ, it has 48% on C4 (mostly p), 11% on Sc1 (mostly d), 6% on C8 (mostly p) and 6% on C2 (mostly p), and 6% on the half of the atoms that is furthest from the defect.", "bonds_and_near_distances_that_change_most_Å_from_-1_to_-2": ["C4–Sc1 2.245 → 2.140", "Sc1–F1 2.106 → 2.202", "Si3–F1 2.146 → 2.057", "Si2–F1 1.988 → 1.905", "Si1–C4 1.923 → 1.871", "C4–Si4 1.892 → 1.843"], "columns": "atom | place at x = 0, in Å from the defect's middle | move to x = 1, in Å | moments at x = 0 and 1, in μB | Bader charges likewise", "nearest_atoms": ["Sc1 | 0.66 -0.35 0.74 | 0.03 0.02 0.01 | 0.12 0.00 | 1.81 1.81", "F1 | -0.66 0.35 -0.74 | 0.00 0.09 -0.07 | 0.02 0.00 | -0.94 -0.96", "Si1 | -0.82 -1.27 -1.67 | 0.01 -0.01 0.06 | 0.03 0.00 | 2.88 2.88", "Si2 | 0.77 1.44 -1.61 | -0.01 0.01 0.00 | 0.00 0.00 | 2.87 2.88", "C1 | 2.45 -1.34 0.20 | 0.02 -0.01 -0.01 | 0.00 0.00 | -2.75 -2.78", "C2 | 0.85 1.70 0.25 | -0.01 0.04 -0.01 | 0.02 0.00 | -2.67 -2.72", "Si3 | -2.32 1.40 -1.61 | 0.02 -0.01 0.01 | 0.00 0.00 | 2.85 2.85", "C3 | 0.75 -0.37 2.91 | 0.01 0.00 0.02 | 0.00 0.00 | -2.76 -2.78", "C4 | -1.15 -1.58 0.20 | 0.12 0.07 0.04 | 0.47 0.00 | -2.28 -2.72", "C5 | 0.83 -0.42 -2.28 | 0.01 0.00 0.01 | 0.01 0.00 | -2.78 -2.79", "C6 | -2.37 1.43 0.32 | 0.00 -0.01 0.00 | 0.00 0.00 | -2.78 -2.78", "C7 | -2.38 -0.38 -2.30 | 0.01 -0.01 0.00 | 0.01 0.00 | -2.83 -2.84", "Si4 | -2.42 -0.38 0.93 | 0.06 -0.04 -0.03 | 0.03 0.00 | 2.83 2.84", "Si5 | -0.79 -3.18 0.96 | -0.04 0.05 -0.04 | 0.05 0.00 | 2.88 2.89", "C8 | -2.35 -3.98 0.28 | -0.01 -0.03 0.01 | 0.07 0.00 | -2.80 -2.87"]}, "curves_in_HSE06": {"columns": "x | Q in u½Å | the cell's energy in eV above its own minimum, of Sc_Si–F_i(-1) | of Sc_Si–F_i(-2). Brackets mark a point that the curve leaves out, as one charge's electrons are changing their state there or before it, and a dash one that wasn't obtained.", "points": ["-2.56 | -2.80 | 2.588 | 5.034", "-1.88 | -2.05 | 1.396 | 3.412", "-1.24 | -1.35 | 0.603 | 2.118", "-0.62 | -0.68 | 0.150 | 1.137", "0.00 | 0.00 | 0.000 | 0.439", "0.25 | 0.27 | 0.023 | 0.249", "0.50 | 0.55 | 0.089 | 0.111", "0.75 | 0.82 | 0.187 | 0.028", "1.00 | 1.09 | 0.293 | 0.000", "1.56 | 1.71 | 0.531 | 0.142", "2.15 | 2.35 | (1.014) | 0.604", "2.74 | 3.00 | – | 1.405", "3.35 | 3.67 | – | 2.608"]}, "host_crystal": {"primitive_cell_Å": ["3.0779 0.0000 0.0000", "-1.5390 2.6655 0.0000", "0.0000 0.0000 10.0772"], "supercell_matrix": [[0, 4, 0], [2, -1, -1], [-5, -2, 0]], "nearest_image_Å": 12.3, "means_over_directions_in_r²SCAN": {"optical_permittivity": 6.64, "static_permittivity": 10.0, "mean_longitudinal_optical_phonon_meV": 121}, "masses_of_one_band_and_valley_in_HSE06": {"electron": {"density_of_states": 0.35, "harmonic_mean": 0.34}, "hole": {"density_of_states": 1.6, "harmonic_mean": 0.68}}}, "notes_on_the_results": {"notes_with_values_in_HSE06_unless_they_name_another_method": ["Sc_Si–F_i(-1) is never the lowest charge (a negative U), by at least 0.36 eV: 0 and -2 are equal at 1.60 eV from the valence band's edge.", "In HSE06, DD-r²SCAN and r²SCAN the level stops moving along the line before it reaches the valence band. An excited state, which an extended curve may follow, or other motions could still take it there, so this doesn't show that holes are captured slowly.", "In HSE06 and DD-r²SCAN the carrier moves to other atoms on the way to the valence band, and the curves follow it. Its first orbital might still reach the band."]}, "run_times": ["HSE06 relaxation and search for lower electronic states in our DFT code, 3 runs (161 atoms): 25 to 47 s each on one H100.", "HSE06 in our DFT code: both charges' relaxations, the points of both curves, and the searches for lower electronic states (161 atoms): 223 s on one H100.", "HSE06 relaxation of the perfect supercell, and band edges in the primitive cell, in our DFT code (160 atoms): 17 s on one H200.", "HSE06 electron–phonon couplings with the band edges in our DFT code (161 atoms): 145 s on one H100.", "DD-r²SCAN in our DFT code: both charges' relaxations, the points of both curves, and the searches for lower electronic states (161 atoms): 301 s on one H100.", "DD-r²SCAN relaxation of the perfect supercell, and band edges in the primitive cell, in our DFT code (160 atoms): 17 s on one H200.", "HISS in our DFT code: both charges' relaxations, the points of both curves, and the searches for lower electronic states (161 atoms): 317 s on one H100.", "HISS relaxation of the perfect supercell, and band edges in the primitive cell, in our DFT code (160 atoms): 24 s on one H200.", "r²SCAN in our DFT code: both charges' relaxations, the points of both curves, and the searches for lower electronic states (161 atoms): 1,457 s on 32 vCPUs (AMD EPYC 9755).", "r²SCAN relaxation of the perfect supercell, and band edges in the primitive cell, in our DFT code (160 atoms): 28 s on 32 vCPUs (AMD EPYC)."]}